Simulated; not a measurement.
{"formula": "AgMgVO4", "space_group": "Pnma", "property": "point defect", "of": {"defect": "F on O's site", "site": ["O", "4c", 0.3841, 0.25, 0.7141]}, "method": {"name": "HSE06 supercell at one k-point, with the atoms held where r²SCAN left them after a search in PBEsol, and corrected for its size", "program": "VASP 6.6.1, with our DFT code for the band gap and the permittivities, and pydefect 0.10.1 for the correction", "known_error": "Twenty donors' levels were 0.13 eV from measured ones on average, but the eight deeper than 0.1 eV were 0.3 off and the worst 1.2."}, "notes": ["Charges from +1 to −1 were calculated, in a supercell of 112 atoms whose images lie 11.6 Å apart. There, at one mean-value k-point, away from Γ, VASP relaxed twelve defect structures with PBEsol, and then, with r²SCAN, the best at each charge that the defect held. A relaxation stops, often at its first step in the second functional, once it is predicted to gain under 4 meV more in the first or 8 meV in the second, and that gain is counted. One that runs out of steps may have up to 50 meV left. The size correction (after Kumagai and Oba) uses a static permittivity of 13 to 30 by axis. Of three sites it is on the one that is lowest at a charge of +1, by 0.34 and 0.35 eV in PBEsol. Its other charges were started only there, and on another site its levels may differ.", "Only the nearest neighbours are listed, so longer bonds may be left out.", "In such a compound of V, HSE06's gap may be too wide as well as too narrow, and the levels' depths err with it.", "The remaining notes are on the crystal's structure and ground state.", "r²SCAN puts Cu's and Ag's filled d levels too high, so such a compound's gap is typically 0.8 to 1.5 eV too narrow, and can close."], "values": {"host_band_gap_eV": 3.82, "stable_charges": [1, 0], "transition_levels": [{"charges": "+1/0", "above_valence_band_eV": 2.21, "below_conduction_band_eV": 1.61}]}, "structure": {"cell": {"a": 9.408, "b": 6.705, "c": 5.315}, "sites": [["Ag", "4c", 0.1507, 0.25, 0.4973], ["Mg", "4a", 0, 0, 0], ["V", "4c", 0.3218, 0.25, 0.023], ["O", "4c", 0.1348, 0.25, 0.0584], ["O", "4c", 0.3841, 0.25, 0.7141], ["O", "8d", 0.1144, 0.5516, 0.6833]], "relaxed_in": "r²SCAN", "starting_structure": "a calculated one from the Materials Project"}, "ground_state": {"method": "r²SCAN", "program": "our DFT code", "energy_above_hull_meV_per_atom": 11, "magnetic_order": "none"}, "notes_on_the_results": {"notes": ["VASP then ran HSE06 on three of the defect's structures and on the perfect cell, with the atoms held. Those are the states that were stable in r²SCAN or might become so, and the hybrid hasn't tested any other charge. The valence-band top is the perfect cell's highest level, moved by r²SCAN's step from its k-point to the true top, and the gap of 3.8 eV is HSE06's by our DFT code.", "As the Fermi level rises through the gap, the defect's charge goes from +1 to 0. (+1/0) lies 2.21 eV above the valence-band top and 1.61 eV below the conduction-band bottom. No negative state was found to be stable in the gap.", "Counting from the valence-band top, the study from r²SCAN's energies, in the same gap, has (+1/0) at 2.62 eV; (0/−1) at 3.81 eV.", "At a charge of +1, it has 1 V at 1.85 Å, where O had 1 V at 1.74 Å. At a charge of 0, with one unpaired electron and 94% of the atoms' spin on one V, it has 1 V at 1.94 Å and 1 Mg at 2.34 Å, where O had 1 V at 1.74 Å and 1 Mg at 2.30 Å."]}, "run_times": {"this_property": ["Our DFT code, r²SCAN single point (28 atoms, 36 k-points): 16 s on 4 vCPUs (AMD EPYC).", "Our DFT code, HSE06 single point with band energies (28 atoms, 32 k-points, bands at 3 k-points): 2.3 min on 16 vCPUs (AMD EPYC).", "Our DFT code, r²SCAN single point with band energies (28 atoms, 64 k-points, bands at 4 k-points): 22 s on 4 vCPUs (AMD EPYC).", "Our DFT code, r²SCAN DFPT Γ-point phonons, permittivity and Born charges with their ground state (28 atoms, 48 k-points, further k-points of its own for the field's response): 2.2 min on 16 vCPUs (AMD EPYC).", "pydefect, finite-size charge corrections, 13 runs: 2 to 4 s each on 4 vCPUs (AMD EPYC), summing to 40 s.", "Its runs, timed or not, include those on the perfect crystal, and the semilocal search for the defect's structures."]}}